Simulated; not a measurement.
{"formula": "HgO", "space_group": "P3_221", "property": "Seebeck coefficient against doping and temperature", "of": {"carriers": "electrons"}, "method": {"name": "Boltzmann equation at a constant relaxation time, on HSE06's bands with spin–orbit coupling, as our own script fitted them to its levels and r²SCAN's", "program": "The DFT code and BoltzTraP2 26.3.1", "known_error": "In our only tests with gaps over 1 eV in r²SCAN, on three oxides and TiCoSb, whose gaps reach 2.2 eV, it fell short of all 14 measured coefficients, typically by a third. Our checks add no k-points between the lines that a note describes, so a value can occasionally be off by several times what they show, above all where many bands cross near an edge, as in a supercell."}, "notes": ["Each mass is that of one parabolic band with as many electrons and the same conductivity or Seebeck coefficient.", "The values without an axis are for grains of all orientations side by side.", "While one sign of carrier conducts, the coefficient depends on how the relaxation time changes with energy, and not on its length. The second set of values has scattering in proportion to the density of states, which in doped crystals missed measurements by more, nearly always falling short, and sometimes had the wrong sign.", "The highest power factor is sought among the dopings of 10¹⁷ to 10²¹ per cm³ that give the coefficient the carriers' own sign, and leave the Fermi level within 0.5 eV of the gap.", "Doping only moves the Fermi level in the static crystal's bands, which is crude at 10²¹ per cm³. Phonon drag and polarons are left out, and whether the crystal can be so doped or so heated isn't calculated.", "The remaining notes are on the crystal's structure and ground state.", "The gap in r²SCAN+rVV10 is typically 20 to 30% too narrow, by our tests."], "structure": {"cell": {"a": 3.567, "c": 8.732}, "sites": [["Hg", "3a", 0.2426, 0, "2/3"], ["O", "3b", 0.537, 0, "1/6"]], "relaxed_in": "r²SCAN+rVV10", "starting_structure": "a calculated one from the Materials Project"}, "values": {"net_doping_per_cm3": [1e+18, 1e+19, 1e+20, 1e+21], "seebeck_coefficient_microvolt_per_K": {"300 K": [-553, -355, -160, -29], "600 K": [-620, -422, -224, -57], "900 K": [-659, -460, -263, -81]}, "seebeck_coefficient_with_scattering_by_density_of_states_microvolt_per_K": {"300 K": [-540, -342, -150, -25], "600 K": [-608, -409, -213, -48], "900 K": [-646, -447, -250, -69]}, "seebeck_coefficient_by_axis_microvolt_per_K": {"a": {"300 K": [-568, -370, -172, -32], "600 K": [-635, -436, -238, -61], "900 K": [-673, -474, -275, -87]}, "c": {"300 K": [-546, -347, -152, -27], "600 K": [-611, -412, -215, -52], "900 K": [-649, -451, -254, -76]}}, "conductivity_over_relaxation_time_1e18_per_ohm_m_s": {"300 K": [0.026, 0.26, 2.8, 36], "600 K": [0.029, 0.29, 3.0, 36], "900 K": [0.031, 0.31, 3.2, 36]}, "conductivity_over_relaxation_time_by_axis_1e18_per_ohm_m_s": {"a": {"300 K": [0.013, 0.13, 1.5, 25], "600 K": [0.017, 0.17, 1.8, 25], "900 K": [0.019, 0.19, 2.0, 25]}, "c": {"300 K": [0.051, 0.51, 5.3, 57], "600 K": [0.054, 0.54, 5.5, 57], "900 K": [0.055, 0.55, 5.6, 57]}}, "fermi_level_above_the_conduction_band_bottom_eV": {"300 K": [-0.11, -0.04, 0.03, 0.32], "600 K": [-0.25, -0.13, 0.0, 0.32], "900 K": [-0.42, -0.24, -0.04, 0.31]}, "conductivity_mass_in_electron_masses": {"300 K": [1.1, 1.1, 1.0, 0.79], "600 K": [0.97, 0.97, 0.93, 0.79], "900 K": [0.91, 0.91, 0.89, 0.79]}, "seebeck_mass_in_electron_masses": {"300 K": [1.6, 1.6, 1.4, 0.97], "600 K": [1.3, 1.3, 1.3, 0.96], "900 K": [1.2, 1.2, 1.2, 0.94]}, "highest_power_factor_over_relaxation_time_1e10_W_per_m_K2_s": {"300 K": 7.1, "600 K": 17, "900 K": 29}, "doping_at_that_power_factor_per_cm3": {"300 K": 1e+20, "600 K": 2e+20, "900 K": 4e+20}, "seebeck_coefficient_at_that_power_factor_microvolt_per_K": {"300 K": -144, "600 K": -151, "900 K": -150}, "gap_of_these_bands_eV": 2.41}, "ground_state": {"method": "r²SCAN+rVV10", "program": "dft", "energy_above_hull_meV_per_atom": 0, "magnetic_order": "none"}, "notes_on_the_results": {"notes": ["The bands are r²SCAN's, corrected by a fit to HSE06's own levels at 55 k-points. Near the edges the fit misses a point that is left out of it by about 4 meV, on average.", "The bands have a gap of 2.41 eV, against a gap of 1.56 eV in r²SCAN with spin–orbit coupling.", "Within 0.3 eV of their bottom, the conduction bands have minima at Γ (one valley).", "The sums count the calculated bands' states within 1.2 eV of the band edges, with BoltzTraP2's limit on the Fermi function's argument (fd._FD_XMAX) set to 60. For the second set, our script finds the mean squared velocity at each energy in bins of 0.005 meV, on up to eight randomly shifted k-meshes.", "BoltzTraP2 interpolated the bands from 414 k-points that symmetry leaves distinct, and misses further points near the edges by about 1 meV. The crystal's lattice planes lie up to 8.7 Å apart, so each k-point near a band edge was put on a line of 20 across the zone, at right angles to those planes. As a check, the sums were repeated with lines of half as many, and with a Fourier series that is smoother from one line to the next, each time with other random shifts. That changes the given tables of Seebeck coefficients and conductivities by 3% or less, with a coefficient's size taken as at least 86 μV/K and at most 500."]}, "run_times": {"this_property": ["r²SCAN single point, 2 runs (6 atoms): 4 s (144 k-points) and 8 s (540 k-points) on 4 vCPUs (AMD EPYC).", "r²SCAN single point with band energies, 3 runs (6 atoms, 144 k-points): from 5 s (bands at 21 k-points) to 9 s (bands at 70 k-points) on 4 vCPUs (AMD EPYC), summing to 19 s.", "r²SCAN+SOC single point with band energies, 4 runs (6 atoms, 144 k-points): from 11 s (bands at 60 k-points) to 52 s (bands at 143 k-points) on 16 vCPUs, summing to 2.0 min.", "r²SCAN+SOC single point with band energies, 2 runs (6 atoms, 144 k-points): 15 s (bands at 15 k-points) and 26 s (bands at 10 k-points) on 4 vCPUs (AMD EPYC).", "Gaussian-process model of a hybrid's correction to the bands, 3 runs: 1 to 2 s each on 4 vCPUs (AMD EPYC), summing to 5 s.", "HSE06+SOC single point with band energies, 2 runs (6 atoms, 50 k-points, light settings): 2.9 min (bands at 20 k-points) and 3.7 min (bands at 25 k-points) on 16 vCPUs.", "BoltzTraP2, band interpolation and Boltzmann transport, 3 runs (6 atoms, 12 bands): from 19 s (214 irreducible k-points) to 38 s (414 irreducible k-points) on 4 vCPUs (AMD EPYC), summing to 85 s.", "BoltzTraP2, band interpolation and search for valleys (6 atoms, 12 bands, 135 irreducible k-points): 4 s on 4 vCPUs (AMD EPYC).", "Together these used 2.5 vCPU-hours."]}}